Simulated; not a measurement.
{"formula": "C", "space_group": "P6_3/mmc", "property": "dilute substitutional solute", "of": {"solute": "Ni"}, "method": {"name": "r²SCAN+rVV10 supercell, relaxed in a fixed cell and corrected for its strain", "program": "dft", "known_error": "In pure non-magnetic metals, plain r²SCAN missed 22 measured heats of solution by 0.13 eV on average and up to 0.5, 32 changes of volume by 0.6 Å³ and up to 3.8, with transition metals' the worst, and 18 bindings with a vacancy by 0.07 eV and up to 0.2, and all three heats at saturation were 0.3 to 0.7 eV too high."}, "notes": ["One atom of Ni took the place of one of C in a supercell of 80 atoms that repeats every 9.3 Å, and the atoms were relaxed in the fixed cell. Each of two unlike sites was calculated.", "No site between the atoms was calculated. Each relaxation kept its starting symmetry, so a lower form with less would have been missed. Zero-point motion and the entropy of vibrations are left out.", "An element's sites are numbered in the order in which the structure lists them."], "caution": "Some of these results are doubtful; see the notes after them.", "values": {"replaces": "C", "site": ["C", "2b", 0, 0, 0.25], "heat_of_solution_from_its_element_eV": 5.45, "heat_of_solution_at_saturation_eV": 5.45, "change_of_volume_Å3_per_solute_atom": 2.7}, "structure": {"cell": {"a": 2.455, "c": 6.679}, "sites": [["C", "2b", 0, 0, 0.25], ["C", "2c", "1/3", "2/3", 0.25]], "relaxed_in": "r²SCAN+rVV10", "starting_structure": "a measured one from the Crystallography Open Database"}, "ground_state": {"method": "r²SCAN+rVV10", "program": "dft", "energy_above_hull_meV_per_atom": 0, "magnetic_order": "none"}, "notes_on_the_results": {"notes": ["Its heat of solution on C1 is 5.45 eV, counted from ferromagnetic fcc Ni (space group Fm-3m). It would be 5.49 eV on C2. None of the compounds of Ni that were calculated would form first, so the heat at saturation is the same. The higher that is, the less dissolves.", "Relaxing moves the nearest atoms: 3 C by 0.09 Å outwards on average. By the cell's stress and the host's bulk modulus, each atom of Ni would swell the crystal by 2.7 Å³, or 31% of a mean atom's volume. The Ni has next to no moment.", "Only the neutral solute was calculated. The host's bands only touch or overlap slightly, so the real crystal may have a gap, and a charged solute may then cost less.", "The remaining notes are on the crystal's structure and ground state.", "The ground state's bands, in r²SCAN+rVV10, touch or overlap only slightly, and that functional can close a real gap."]}, "run_times": {"this_property": ["Choice of a supercell: 2 s on 16 vCPUs (Intel Xeon).", "r²SCAN+rVV10 single point, 7 runs: from 12 s (4 atoms, 4,800 k-points) to 3.2 min (80 atoms, 240 k-points) on 16 vCPUs (AMD EPYC), summing to 8.7 min.", "r²SCAN+rVV10 relaxation in a fixed cell, 4 runs (80 atoms, 3×3×3 k-mesh): from 43 s (6 steps) to 89 s (14 steps) on 16 vCPUs (AMD EPYC), summing to 4.4 min.", "Together these used 3.5 vCPU-hours.", "Its runs, timed or not, include those on the perfect crystal, but not any shared ones behind its elements' energies and its competing phases."]}}